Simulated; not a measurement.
{"step": "HCOOH* → COOH* + H*", "covered_by": "cymene*, 1 in the cell, or 0.6 a nm²", "abbreviations": {"cymene": "p-cymene, C10H14"}, "face": "Ru(0001)", "about": "Part of a network of reactions for the thermal atomic layer deposition of Ru on itself. The slab was cut from the crystal at rev-vdW-DF2's lattice (a = 2.711, c = 4.276 Å), and is 6.4 Å thick, with its lowest 50% of atoms held. In rev-vdW-DF2's tests of this slab with Cl, CO and an adatom, a finer k-mesh than the energies' moved an energy of adsorption by up to 0.01 eV (0.5%), a wider cell (where the site was the same) by 0.01 eV (0.6%), and more held layers by 0.07 eV (3.3%), where the percentages are of those energies' mean size.", "method": "Plane-wave PAW DFT in our DFT code. rev-vdW-DF2 made the structures and vibrations, from starts that learned potentials proposed, and r²SCAN+rVV10, optB88-vdW and RPBE are single points on those structures. optB88-vdW is close kin to rev-vdW-DF2, so their agreement shows little. RPBE has no dispersion, so it binds large fragments too weakly, to the slab and to each other. A star marks what is adsorbed. Energies are electronic, with no zero-point energy unless they say so. PET-MAD ran with D3 dispersion. The slab is Ru100, with its lowest 50 atoms held, in a cell of 1.59 nm² by 25 Å, with a dipole correction. Its k-mesh is 2×2 shifted for structures and 3×3 shifted for energies, which are extrapolated from a Gaussian smearing of 0.2 eV. Each energy had a search for lower electronic states. rev-vdW-DF2's also tested for a magnet, and the other methods have spin only where it found one. In a bond or a structure the slab's atoms are marked (s) and the layer's (l), and z is from the slab's highest atom under the layer alone. Atoms count as bonded within 1.22 times the sum of their covalent radii plus 0.1 Å, and hollows of different stacking aren't told apart. Wavenumbers are with the slab held still, so by the reduced mass the stretch of a bond to one of its atoms is too low, by up to about half where that atom is much the lighter. The layer is held still too, so the stretch of a heavy atom's bond to one of its light atoms can be several times too low. The layer's copies are spectators, and whatever the equation names is added to them. Every structure has that same count, which stay whole on the slab but are arranged anew, and its energy is taken against the layer alone, as its own search arranged it, which needn't be the lowest way. What is added can squeeze the spectators into the rest of a small cell, which can cost more than on a wide face at this coverage. Only a metal atom that is added, bare or in a complex, may bond to spectators, and not if one of its ligands is their like. Any other bond to one counts as another species, and so as another step. Whether such a layer would form, or last at a process's temperature, isn't tested here. Each reactant and product is at its lowest found, in a cell of its own with the whole layer.", "the_layer_alone_in_rev-vdW-DF2": {"copies_by_their_bonds": {"C to 1 Ru (×5); H to 1 Ru": 1}}, "search": "The learned potential PET-MAD began 18 scans and 40 guesses with the bonds half made, tried tops in 112 further arrangements of the spectators, and refined the lowest. DFT tried 3 of its lowest paths, and a lower one may exist. Moves between sites, of the spectators too, are taken to be faster than the step.", "known_errors": ["Against 15 barriers of small molecules on Ru, Rh, Ir and NiAl, derived from measurements (three are those of functionals that match molecular beams, one of them RPBE), the mean absolute error was 0.41 eV (46% of the mean size) in rev-vdW-DF2, 0.50 (55%) in r²SCAN+rVV10, 0.35 (39%) in optB88-vdW and 0.16 (18%) in RPBE. On average rev-vdW-DF2 put the 7 from the gas 0.56 eV (77%) too low, the 5 splittings on the surface 0.29 eV (31%) too low and the 3 recombinations 0.28 eV (22%) too high. In rev-vdW-DF2, 29 differences between them of over 0.2 eV (0.87 on average) were 58% off, and 86% had the right sign. So rev-vdW-DF2 missed our pass mark (0.2 eV and 25%, with differences under 50% off and 85% right in sign). RPBE met it. Trends between faces are barely tested. No measured case had a halogen, a precursor or a large ligand, or was on Mo or a silicide.", "That check is of clean faces. Among spectators only two values were checked, water's binding among O on Ru and CO's barrier to burning among O on Rh (with 0.44 of a layer, against the measured 0.5), and the mean absolute error was 0.18 eV (20% of the mean size) in rev-vdW-DF2, 0.33 (37%) in r²SCAN+rVV10, 0.18 (21%) in optB88-vdW and 0.27 (30%) in RPBE. These are too few for a pass.", "A lower arrangement may exist. A fragment that is no step's reactant has seldom had such a start.", "Of 161 random states and tops on covered faces, a search twice as long from another seed found one lower by over 0.1 eV for 29 (18%), by 1.12 eV at most, and only a higher one for 25. It found one for 1 of the 2 that had none.", "In 14 random cases with no spin in the narrower cells, VASP's r²SCAN+rVV10 gave the saddles' heights over their two ends within 0.008 eV of this program's on average (1.0% of their mean size), and 0.04 eV at worst."], "outcome": "The top is a saddle that was converged on DFT's forces, with a negative curvature along its mode. DFT relaxations from its two sides gave the structures before and after it. Those could stop at 0.05 eV/Å, so either may be a shelf and no true minimum.", "top_above_the_reactants_eV": {"covered": {"rev-vdW-DF2": 0.26, "r²SCAN+rVV10": 0.12, "optB88-vdW": 0.34, "RPBE": 0.46, "range": "0.34 eV, 115% of their mean size (0.22 eV without RPBE)"}, "clean": {"rev-vdW-DF2": 0.22, "r²SCAN+rVV10": 0.06, "optB88-vdW": 0.34, "RPBE": 0.55}}, "top_above_the_free_molecule_eV": {"covered": {"rev-vdW-DF2": -0.53, "r²SCAN+rVV10": -0.84, "optB88-vdW": -0.48, "RPBE": 0.4, "range": "1.24 eV, 220% of their mean size (0.36 eV without RPBE)", "signs": "differ, but only by RPBE's"}, "clean": {"rev-vdW-DF2": -0.62, "r²SCAN+rVV10": -0.96, "optB88-vdW": -0.52, "RPBE": 0.36}}, "top_above_the_products_eV": {"covered": {"rev-vdW-DF2": 1.11, "r²SCAN+rVV10": 1.09, "optB88-vdW": 1.11, "RPBE": 1.11, "range": "0.02 eV, 2% of their mean size (0.02 eV without RPBE)"}, "clean": {"rev-vdW-DF2": 0.96, "r²SCAN+rVV10": 0.91, "optB88-vdW": 0.98, "RPBE": 1.09}}, "reaction_energy_eV": {"covered": {"rev-vdW-DF2": -0.86, "r²SCAN+rVV10": -0.97, "optB88-vdW": -0.77, "RPBE": -0.65, "range": "0.32 eV, 39% of their mean size (0.20 eV without RPBE)", "signs": "agree"}, "clean": {"rev-vdW-DF2": -0.73, "r²SCAN+rVV10": -0.86, "optB88-vdW": -0.64, "RPBE": -0.55}}, "rise_of_the_top_from_the_clean_face_eV": {"rev-vdW-DF2": 0.09, "r²SCAN+rVV10": 0.12, "optB88-vdW": 0.04, "RPBE": 0.03, "range": "0.09 eV, of values near zero (0.08 eV without RPBE)", "signs": "too near zero to tell"}, "rates": {"about": "By transition-state theory, at kT/h over the highest in free energy of the top and the two sides, with no tunnelling, diffusion or count of equivalent paths. Where two fragments meet, a constant is per site, and is to be multiplied by both coverages. The adsorbate's atoms vibrate harmonically on a rigid slab, with imaginary modes and those under 50 cm⁻¹ raised to that, which understates the entropy of what is loosely bound. They leave out the layer's own vibrations and the entropy of its arrangements.", "°C": [200, 300, 400], "forward": {"rev-vdW-DF2_zero_point_change_to_the_top_eV": -0.13, "rev-vdW-DF2_prefactor_over_the_top_at_300_°C_per_s": "1.3e+12", "log10_rate_constant_per_s": {"rev-vdW-DF2": [10.7, 11.0, 11.2], "r²SCAN+rVV10": [12.2, 12.2, 12.2], "optB88-vdW": [9.8, 10.3, 10.6], "RPBE": [8.6, 9.2, 9.7], "range": [3.6, 3.0, 2.5], "range_without_RPBE": [2.4, 1.9, 1.6]}}, "backward": {"rev-vdW-DF2_zero_point_change_to_the_top_eV": -0.02, "rev-vdW-DF2_prefactor_over_the_top_at_300_°C_per_s": "4.3e+12", "log10_rate_constant_per_s": {"rev-vdW-DF2": [1.0, 3.1, 4.5], "r²SCAN+rVV10": [1.2, 3.2, 4.7], "optB88-vdW": [1.0, 3.1, 4.5], "RPBE": [1.1, 3.1, 4.6], "range": [0.2, 0.1, 0.2], "range_without_RPBE": [0.2, 0.1, 0.2]}}, "from_the_gas": {"about": "Of an ideal gas that is trapped at every collision, and then either leaves or takes this step, on 15 sites a nm². It assumes a free way to where the path begins, which may be a ready hole in the layer, so the real chance may be orders of magnitude lower.", "collisions_per_site_and_s_at_10_Pa": [12000.0, 11000.0, 10000.0], "log10_chance_per_collision_if_the_way_in_is_free": {"rev-vdW-DF2": [0.0, 0.0, -0.2], "r²SCAN+rVV10": [0.0, 0.0, 0.0], "optB88-vdW": [0.0, -0.1, -0.3], "RPBE": [-7.7, -7.1, -6.6], "range": [7.7, 7.1, 6.6], "range_without_RPBE": [0.0, 0.1, 0.3]}}}, "in_rev-vdW-DF2": {"apart": {"HCOOH*": "O to 1 Ru", "H*": "H to 3 Ru", "COOH*": "O to 1 Ru; C to 1 Ru"}, "along_the_path": {"before": {"eV_against_the_top_on_the_structures_mesh": -0.03, "parting_C2–H3_Å": 1.17, "bonded": "O to 1 Ru (×2); C to 2 Ru; H to 1 Ru"}, "top": {"eV_against_the_top_on_the_structures_mesh": 0.0, "parting_C2–H3_Å": 1.37, "bonded": "O to 1 Ru (×2); C to 2 Ru; H to 1 Ru"}, "after": {"eV_against_the_top_on_the_structures_mesh": -0.69, "parting_C2–H3_Å": 2.92, "bonded": "O to 1 Ru (×2); C to 3 Ru; H to 3 Ru"}}, "at_the_top": {"bonds_to_the_slab_Å": {"O1–Ru(s)": [2.19], "C2–Ru(s)": [2.08, 2.32], "H3–Ru(s)": [1.74], "O4–Ru(s)": [2.33]}, "own_bonds_Å": {"O1–C2": 1.28, "C2–H3": 1.37, "C2–O4": 1.43, "O4–H5": 0.98}, "bader_charge_e": -0.59, "bader_charges_e": {"O1": -1.09, "C2": 0.97, "H3": -0.01, "O4": -1.02, "H5": 0.57}, "work_function_eV": {"the_layer_alone": 4.25, "with_it": 4.12}, "wavenumbers_cm-1": "365i 95 157 205 246 320 520 584 724 729 837 1157 1329 1690 3493", "to_the_nearest_spectators_Å": ["O4–H(l) 2.82"], "structure_Å": "O1 0.00 0.00 2.08; C2 -0.06 -1.20 1.63; H3 1.07 -1.95 1.79; O4 -1.12 -1.98 2.18; H5 -1.67 -1.34 2.68; Ru(s) -0.37 0.39 -0.03; Ru(s) 1.01 -2.02 0.05; Ru(s) -1.79 -2.03 -0.05; H(l) -3.39 -3.62 2.57"}}, "notes": ["Some of the clean face's values are from a cell of another width."], "doubts": ["The barrier to getting through the layer from the gas has no estimate here, and may be what limits this step."], "run_times": ["a search for a fragment's layers with the learned potential PET-MAD (244 atoms): 3,726 s on 16 vCPUs (AMD EPYC).", "anneals by molecular dynamics, and relaxations with a learned potential, and not DFT (124 atoms): 136 s on one shared H100.", "relaxations with a learned potential, and not DFT (124 atoms): 2 s on one shared H100.", "rev-vdW-DF2 relaxation of a slab in our DFT code, 5 runs (124 atoms): 252 to 509 s each on 16 vCPUs (AMD EPYC).", "a run of our DFT code that needed more memory, 2 runs (124 to 129 atoms): 637 to 761 s each on 16 vCPUs (AMD EPYC).", "rev-vdW-DF2 single point on a slab in our DFT code, with a search for lower electronic states, 2 runs (124 to 129 atoms): 344 to 676 s each on 32 vCPUs (AMD EPYC).", "a search for a fragment's poses with the learned potential PET-MAD (105 atoms): 618 s on 16 vCPUs (AMD EPYC).", "a search for a step's saddles with the learned potential PET-MAD, 2 runs (105 to 129 atoms): 1,559 to 3,800 s each on 16 vCPUs (Intel Xeon).", "a search for a fragment's poses among spectators with the learned potential PET-MAD (129 atoms): 466 s on 16 vCPUs (Intel Xeon).", "rev-vdW-DF2 search for a saddle and its ends in our DFT code, with the learned potential PET-MAD choosing the steps (129 atoms): 1,636 s on 16 vCPUs (AMD EPYC).", "r²SCAN+rVV10 single point on a slab in our DFT code, with a search for lower electronic states, 2 runs (124 to 129 atoms): 345 to 359 s each on 16 vCPUs (AMD EPYC).", "optB88-vdW single point on a slab in our DFT code, with a search for lower electronic states, 2 runs (124 to 129 atoms): 95 to 212 s each on 16 vCPUs (AMD EPYC).", "RPBE single point on a slab in our DFT code, with a search for lower electronic states, 2 runs (124 to 129 atoms): 77 to 156 s each on 16 vCPUs (AMD EPYC, Intel Xeon).", "rev-vdW-DF2 single point on a slab in our DFT code, with a search for lower electronic states (124 atoms): 85 s on 16 vCPUs (AMD EPYC).", "rev-vdW-DF2 force constants of an adsorbate by finite differences in our DFT code (129 atoms): 1,968 s on 16 vCPUs (Intel Xeon)."]}